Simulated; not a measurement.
{"formula": "La4FeIn", "space_group": "Immm", "property": "orbital make-up of the electronic states", "method": {"name": "r²SCAN, with Löwdin's projections of the states", "program": "our DFT code", "known_error": "In our tests on 61 crystals, our DFT code and VASP agreed within 0.05 eV on a centre and 1 point on a share nine times in ten, but another choice of orbitals often changes a share by 10 to 60% of itself, and typically moves a centre by 0.1 eV, or by 0.3 for an early metal's d and 0.7 for a metal's p."}, "notes": ["Our DFT code projects the states on free atoms' orbitals, made orthogonal by Löwdin's method, and our own script averages over energy, so counts and shares are approximate.", "A shell's centre is the mean energy of the middle 80% of its filled states, over all its element's atoms, and its marks are the means around their 10% and 90% points. Its count includes its share of the bonds, so a formally empty shell has one too.", "Energies are from the Fermi level, and states are counted down to −12 eV, or −17 for La 5d, In 5s and In 5p. A shell may have gaps between its marks, so its centre is a mean and needn't be a level. Weight in a distant band can pull a mark far out, and the centre too.", "Densities of states are of both spins, and are converged to about 5%, except beside narrow peaks and in dips. Those at the Fermi level are averaged over about 0.1 eV, so beside a steep edge they take in its tail.", "The rest of the states lies in shells that aren't named, such as most elements' outer s, or in no orbital, as between the atoms. Most metals' empty p shells aren't projected on, so their neighbours' counts and shares take in part of that weight.", "The d shell of La is wide enough to take in part of the neighbours' states, so its weight in the filled states and at the Fermi level can be too high.", "The f shell of La is empty in the free atom, so its count is mixed in from other states, and its weight in the filled states and at the Fermi level depends much on the projection.", "These states are calculated without spin–orbit coupling, which would split In 5p.", "The remaining notes are on the crystal's structure and ground state.", "r²SCAN puts the magnetic metals Cr, Fe and Co too low in energy beside many of their compounds, so one that has been made can seem unstable, most of all where that element is among its competing phases.", "r²SCAN can give a metal moments that are too large, or that the real one lacks, and can choose the wrong order."], "caution": "The crystal's structure or ground state is in some doubt; see the notes after the results.", "structure": {"cell": {"a": 6.139, "b": 7.406, "c": 16.046}, "sites": [["La", "4g", 0, 0.2771, 0], ["La", "4i", 0, 0, 0.19], ["La", "8l", 0, 0.2359, 0.3797], ["Fe", "4e", 0.3109, 0, 0], ["In", "4j", 0.5, 0, 0.3054]], "relaxed_in": "r²SCAN", "starting_structure": "a calculated one from the Alexandria database"}, "values": {"filled_shells": {"La 5d": {"electrons_per_atom": 2.3, "centre_eV": -1.36, "lower_mark_eV": -3.5, "upper_mark_eV": -0.3}, "La 4f": {"electrons_per_atom": 0.1, "centre_eV": -1.02, "lower_mark_eV": -2.7, "upper_mark_eV": -0.2}, "Fe 3d": {"electrons_per_atom": 6.7, "centre_eV": -2.32, "lower_mark_eV": -3.6, "upper_mark_eV": -0.8}, "In 5s": {"electrons_per_atom": 1.2, "centre_eV": -5.24, "lower_mark_eV": -5.5, "upper_mark_eV": -4.2}, "In 5p": {"electrons_per_atom": 2.2, "centre_eV": -1.22, "lower_mark_eV": -2.1, "upper_mark_eV": -0.4}}, "states_at_the_fermi_level_per_eV_per_atom": 0.79, "mean_states_per_eV_per_atom_in_ranges_from_the_fermi_level": {"−1.5 to 0 eV": 1.15, "−0.3 to 0 eV": 0.73, "0 to 0.3 eV": 1.08, "0 to 1.5 eV": 1.46}, "shares_at_the_fermi_level_percent": {"La 5d": 66, "Fe 3d": 8, "La 4f": 7, "In 5p": 7, "the rest": 11}, "states_at_the_fermi_level_per_eV_per_atom_of_its_element": {"La 5d": 0.78, "La 4f": 0.087, "Fe 3d": 0.39, "In 5s": 0.022, "In 5p": 0.33}}, "ground_state": {"method": "r²SCAN", "program": "our DFT code", "energy_above_hull_meV_per_atom": 78, "magnetic_order": "antiferromagnetic"}, "notes_on_the_results": {"notes": ["Within 1.5 eV of the Fermi level the density of states, per eV and atom and averaged over about 0.1 eV, is highest (2.20) at the upper end of that range. Within 1.5 eV of the Fermi level it is lowest (0.73) at −0.20 eV.", "The remaining notes are on the crystal's structure and ground state.", "The crystal's relaxation moved far from the starting structure.", "The crystal's relaxation began in space group C2/m with 12 atoms in the primitive cell, and ended within 0.03 Å of the higher symmetry of space group Immm.", "In its magnetic order, a distortion strains the crystal by up to 0.3% and shifts atoms by up to 0.05 Å, which is averaged out in the structure that is given."]}, "run_times": {"this_property": ["Our DFT code, r²SCAN single point with density of states (24 atoms, 84 k-points, 480-point k-mesh for the density of states, spin-polarised): 17 min on 16 vCPUs (AMD EPYC)."]}}